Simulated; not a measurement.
{"reaction": "LaCl2(NHMe) → LaCl2 + NHMe", "what": "Loss of NHMe from dichloro(methylamido)lanthanum as a radical, in the gas", "ligands": {"NHMe": "methylamido"}, "about": "Each species is calculated as one uncharged molecule in vacuum, in its lowest form found, whatever its form in a real solid, liquid or vapour. Molecules are chosen to fill series, and some have never been made.", "series": ["Loss of NHMe from MCl2(NHMe) as a radical, in the gas", "Loss of X from LaCl2X as a radical, in the gas", "Loss of NHMe from La(NHMe)Z2 as a radical, in the gas"], "method": {"program": "The DFT code, in Gaussian basis sets, with all electrons and scalar relativity (X2C).", "structures": "Shapes, conformers and spins were searched with the learned potential OrbMol-v2. The lowest few of each spin were then relaxed in PBE0-D3(BJ), which also gave the harmonic vibrations. That used x2c-TZVPPall on C and H, and the energies' basis on other atoms.", "energies": "Single points on those structures, each with a search for lower electronic states, in x2c-TZVPPall (quadruple zeta from K on) with added diffuse functions, and with no counterpoise correction. Open shells are unrestricted, and so is a singlet where that lowers it. Each species has the spin that is lowest in ωB97M-V, which is the main method. ωB97M(2) is a double hybrid. Its second-order term can fail badly for a partly filled d shell, above all in the first row.", "CCSD(T)": "On restricted Hartree–Fock orbitals, in x2c-TZVPPall, plus MP2's change on going to x2c-QZVPPall with added diffuse functions. Hf to Hg instead have cc-pwCVTZ-PP and cc-pwCVQZ-PP, with core potentials. The valence is correlated, with any shells just under it, and the rest is frozen. It isn't extrapolated to a complete basis.", "thermal_terms": "An ideal gas at 1 bar, of rigid rotors with PBE0-D3(BJ)'s unscaled harmonic vibrations. The entropy of modes under about 100 cm⁻¹ is damped by Grimme's formula. Only one conformer counts, so entropies and free energies of floppy molecules are rough. All the methods share these terms, and the spin–orbit shift.", "charges_and_bond_orders": "Intrinsic charges and spin populations come from the DFT code's own form of intrinsic atomic orbitals, and bond orders are Wiberg–Mayer indices in similar orbitals.", "spin_orbit_coupling": "Its shift is that of self-consistent two-component PBE0, in a triple-zeta basis with spin–orbit core potentials on heavy atoms. A light degenerate radical has its first-order lowering instead, and a free F, Cl or Br atom has its hydride's shift plus that lowering (an atom's from the DFT code's built-in PBE atom)."}, "check_against_measurements": "This reaction counts as unchecked, as the check had too few cases like it. On 30 measured transition metals' bond enthalpies (nearly all to F, Cl or methyl, and none of them to Zr or Hf), ωB97M-V is off by a mean of 18 kJ/mol (4.8%), and passes the marks that were set beforehand.", "check_of_the_search": "Of 139 random reactions that were searched again, with 2.5 times the effort and other random starts, 0 of 263 species and 2 of 32 saddles came out over 4 kJ/mol lower. The largest fall in a barrier was 41 kJ/mol (13%). The reaction enthalpies moved by a mean of 0.1 kJ/mol (0.04%). That leaves out 1 whose repeat hadn't ended.", "products_less_reactants": {"enthalpy_at_298_K_kJ_per_mol": {"ωB97M-V": 393.7, "PBE0-D3(BJ)": 375.1, "r²SCAN-D4": 366.3, "ωB97M(2)": 386.2, "CCSD(T)": 384.0}, "agreement": "The 5 values agree on its sign. They span 27 kJ/mol, or 7% of ωB97M-V's.", "its_parts_kJ_per_mol": {"ωB97M-V electronic energy": 403.4, "spin–orbit shift": 0.0, "PBE0-D3(BJ) zero-point energy": -10.0, "heating to 298 K": 0.2}, "PBE0-D3(BJ)_entropy_at_298_K_J_per_mol_K": 157, "ωB97M-V_Gibbs_energy_at_1_bar_kJ_per_mol": {"298 K": 347, "500 K": 313, "700 K": 279}, "D3(BJ)_dispersion's_part_of_PBE0's_value_kJ_per_mol": 5.8}, "the_broken_bond_in_PBE0-D3(BJ)": {"ligand": "NHMe", "distances_Å": {"La–N": 2.198}, "bond_order": 1.15, "relaxed_force_constant_N_per_m": 225, "ligand's_intrinsic_charge_e": -0.28, "ligand's_Bader_charge_e": -0.59, "electronic_energy_to_part_the_unrelaxed_fragments_kJ_per_mol": 393, "their_relaxation_afterwards_kJ_per_mol": {"the rest": -7, "the ligand": -4}}, "ceilings_on_the_rate": {"method": "A rough ceiling, as no path was searched: the equilibrium constant, times the rate at which the two products would rejoin if every collision of hard spheres 5 Å across did so, and at most kT/h. A barrier to rejoining, a change of spin or the need to line up makes the real rate lower, perhaps by powers of ten. It's the forward rate alone, in the high-pressure limit, so a small molecule at a reactor's pressure can be far slower, and a surface far faster. The rates aren't checked against measurements, and an error of 10 kJ/mol changes one 8-fold at 300 °C. The methods share their entropies, whose error can be tenfold too, and isn't in the spread.", "200 °C": {"log10_of_the_rate_per_s": {"ωB97M-V": -25.2, "PBE0-D3(BJ)": -23.1, "r²SCAN-D4": -22.2, "ωB97M(2)": -24.4, "CCSD(T)": -24.1}, "spread_across_methods_in_powers_of_ten": 3.0, "in_ωB97M-V": {"set_by": "the products' parting", "ΔH_kJ_per_mol": 392, "log10_of_the_prefactor_of_exp(−ΔH/RT)_per_s": 18.1}}, "300 °C": {"log10_of_the_rate_per_s": {"ωB97M-V": -17.6, "PBE0-D3(BJ)": -15.9, "r²SCAN-D4": -15.1, "ωB97M(2)": -16.9, "CCSD(T)": -16.7}, "spread_across_methods_in_powers_of_ten": 2.5, "in_ωB97M-V": {"set_by": "the products' parting", "ΔH_kJ_per_mol": 390, "log10_of_the_prefactor_of_exp(−ΔH/RT)_per_s": 18.0}}, "400 °C": {"log10_of_the_rate_per_s": {"ωB97M-V": -12.2, "PBE0-D3(BJ)": -10.8, "r²SCAN-D4": -10.1, "ωB97M(2)": -11.7, "CCSD(T)": -11.5}, "spread_across_methods_in_powers_of_ten": 2.1, "in_ωB97M-V": {"set_by": "the products' parting", "ΔH_kJ_per_mol": 389, "log10_of_the_prefactor_of_exp(−ΔH/RT)_per_s": 18.0}}}, "species": [{"species": "LaCl2(NHMe)", "name": "dichloro(methylamido)lanthanum", "formula": "CH4Cl2LaN", "spin": "singlet", "starts_relaxed": {"by the learned potential": 24, "by DFT, until clearly higher": 1}, "in_PBE0-D3(BJ)": {"bonds_to_the_centre": [{"ligand": "Cl", "count": 2, "distances_Å": {"La–Cl": 2.622}, "bond_order": 0.91, "relaxed_force_constant_N_per_m": 143, "ligand's_intrinsic_charge_e": -0.47}, {"ligand": "NHMe", "count": 1, "distances_Å": {"La–N": 2.198}, "bond_order": 1.15, "relaxed_force_constant_N_per_m": 225, "ligand's_intrinsic_charge_e": -0.28}], "angles_degrees": {"Cl–La–Cl": [129], "Cl–La–N": [115, 116]}, "centre's_charge_e": {"intrinsic": 1.19, "Bader": 2.07}, "dipole_moment_D": 3.6, "highest_filled_level_eV": -7.1, "orbital_gap_eV": 5.14, "zero_point_energy_kJ_per_mol": 142.7, "entropy_at_298_K_J_per_mol_K": 406, "strongest_harmonic_infrared_bands_[cm⁻¹,km/mol]": [[311, 152], [488, 135], [543, 111], [1089, 80], [3054, 78]], "atoms_Å": "La 0.000 0.000 0.000; Cl 0.214 0.437 2.576; Cl -2.173 -0.204 -1.442; C 3.185 0.017 -0.424; N 1.903 -0.117 -1.093; H 3.816 -0.872 -0.531; H 3.761 0.880 -0.776; H 3.031 0.164 0.653; H 2.024 -0.257 -2.090"}}, {"species": "LaCl2", "name": "lanthanum dichloride", "formula": "Cl2La", "spin": "doublet", "⟨S²⟩_in_ωB97M-V": 0.751, "starts_relaxed": {"by the learned potential": 8, "by DFT, until clearly higher": 3}, "in_PBE0-D3(BJ)": {"bonds_to_the_centre": [{"ligand": "Cl", "count": 2, "distances_Å": {"La–Cl": 2.543}, "bond_order": 1.11, "relaxed_force_constant_N_per_m": 169, "ligand's_intrinsic_charge_e": -0.36}], "angles_degrees": {"Cl–La–Cl": [116]}, "centre's_charge_e": {"intrinsic": 0.72, "Bader": 1.41}, "centre's_intrinsic_spin_population": 1.02, "dipole_moment_D": 4.86, "highest_filled_level_eV": -4.35, "orbital_gap_eV": 2.19, "zero_point_energy_kJ_per_mol": 4.2, "entropy_at_298_K_J_per_mol_K": 317, "strongest_harmonic_infrared_bands_[cm⁻¹,km/mol]": [[323, 160]], "atoms_Å": "La 0.000 0.000 0.000; Cl -2.368 -0.686 0.623; Cl 1.252 -1.591 -1.539"}}, {"species": "NHMe", "name": "methylaminyl radical", "formula": "CH4N", "smiles": "C[NH]", "spin": "doublet", "⟨S²⟩_in_ωB97M-V": 0.754}], "run_times": ["search over shapes, conformers and spins, with the learned potential OrbMol-v2, 3 runs (3 to 9 atoms): 11 to 40 s each on 4 vCPUs (AMD EPYC).", "PBE0-D3(BJ) relaxations and vibrations, in the DFT code, 3 runs (3 to 9 atoms): 23 to 374 s each on 4 vCPUs (AMD EPYC).", "single points in four functionals, with PBE0's charges and bond orders, in the DFT code, 3 runs (3 to 9 atoms): 20 to 140 s each on 4 vCPUs (AMD EPYC).", "PBE0 single points without and with spin–orbit coupling, in the DFT code, 3 runs (3 to 9 atoms): 8 to 23 s each on 4 vCPUs (AMD EPYC).", "CCSD(T) in a triple-zeta basis, and MP2 in a quadruple-zeta one, in the DFT code (9 atoms): 84 s on 16 vCPUs (AMD EPYC).", "CCSD(T) in a triple-zeta basis, and MP2 in a quadruple-zeta one, in the DFT code (3 atoms): 99 s on 8 vCPUs (AMD EPYC).", "CCSD(T) in a triple-zeta basis, and MP2 in a quadruple-zeta one, in the DFT code (6 atoms): 11 s on 4 vCPUs (AMD EPYC).", "PBE0-D3(BJ) single points of the two unrelaxed fragments, in the DFT code (3 atoms): 19 s on 4 vCPUs (AMD EPYC)."]}